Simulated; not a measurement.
{"conductor": "W (bcc)", "grain_boundary": "asymmetric 61.9° boundary (1 -5 5)/(-7 -1 1) (Σ17)", "series": ["Asymmetric high-angle grain boundaries in W (bcc)", "The asymmetric 61.9° boundary (1 -5 5)/(-7 -1 1) (Σ17) in cubic conductors"], "method_of_the_energies": "Plane-wave PAW DFT in our DFT code, at 0 K, without vibrations or spin–orbit coupling. The periodic cell has 278 atoms, and two boundaries about 16 Å apart, which an inversion makes alike. r²SCAN relaxed its atoms (to 0.015 eV/Å, on a coarser mesh, and without the program's test for saddles) and its third vector. The energies are single points on a mesh of 14 k-points in the whole zone, in a single layer along the normal, with a Gaussian smearing of 0.15 eV extrapolated to none, and with the search for lower electronic states on. Those in PBEsol and RPBE are on r²SCAN's structures, scaled evenly to each method's own bulk volume. The plane waves fade out smoothly around 450 eV in r²SCAN, 450 eV in PBEsol and 450 eV in RPBE. The boundary's energy is the excess over the perfect crystal, on the same k-points in the plane, so that much of their error cancels.", "method_of_the_resistance": "Landauer transmission at zero bias between two semi-infinite perfect crystals, from plane-wave PAW DFT in our DFT code, in r²SCAN, PBEsol, LAK (the meta-GGA of Lebeda, Aschebrock and Kümmel) and PBEsol+SOC (with spin–orbit coupling), all on one structure. The junction's potential comes from a slab of 412 atoms, with about 15 Å or more of each crystal, k-points that span 38 Å or more, a Gaussian smearing of 0.1 eV and no search for lower electronic states. Each crystal's potential comes from a bulk run of its own. The plane waves fade out smoothly around 330 eV in r²SCAN, 330 eV in PBEsol, 570 eV in LAK and 330 eV in PBEsol+SOC. The conductance per area, G, is averaged over the electrons' energies at 300 K, with the atoms at rest, and is summed over 38 inequivalent k-points in r²SCAN, on a fixed mesh of 12×6. With G₁ and G₂ the perfect crystals' ballistic conductances, the specific resistance is 1/G − (1/G₁ + 1/G₂)/2, a formula that takes the arriving electrons' directions to be randomised. 1 fΩ m² is 10⁻¹⁵ Ω m². The junction is one boundary of the periodic cell, cut midway to the next on each side, and not relaxed again. The program's second, refined self-consistent run was left out.", "structure_found_by": "Learned potentials only proposed the structures. 2 independent searches, and one more from their best, made 1,934 trials on the learned NEP89 and PET-MAD-XS, many with annealing, that varied the grains' slide and the boundary's number of atoms. The learned PET-MAD ranked the best. r²SCAN relaxed 5 candidates, and this is the lowest that ended soundly, as the relaxation's mesh ranked them. No larger repeat was tried, and the search kept the boundary to a layer about 10 Å thick.", "tests": "These tests began from our usual meshes, which have a single layer of k-points along the normal. We tested one randomly drawn high-angle boundary in each of nine conductors, in r²SCAN. Grains about 1.7 times as thick changed the energy by at most 3%. Outside MoSi2, they changed the resistance by 4% in Cu and by under 2% in the rest. In six, 18 Å of each crystal in place of 11, and a finer sum over k-points, each changed the resistance by under 1%. MoSi2's changed by 7% with a longer slab and by 2% with a finer sum. Searches twice as long, from other seeds, changed the energy by at most 1.9% for eight boundaries in elemental metals and eight in compounds, but two of their resistances by 5 and 9%. For one boundary each in CoAl, RhAl, IrAl, NiSi and NiSi2, 22 Å of each crystal in place of 15 changed the resistance by at most 0.4%, though a crystal's potential had strayed by up to 0.5 eV. On 15 ordered grain boundaries in 11 conductors, 25 Å of each crystal in the slab changed the resistance by at most 0.5%. As a second code, SIESTA with TBtrans repeated 21 of our smaller general boundaries and faults in PBEsol, on the same structures and by the same formula. Of those, 9 had guests, and all were drawn at random. Our DFT code's whole resistance differed from SIESTA's by a median 0.9%, and by at most 19%.", "lab_check": "This method missed its lab check. As a share of what measured polycrystals show for each boundary crossed, which is itself uncertain by up to twofold, the median resistance of three to five clean general boundaries was about 110% in Al, 30% in Cu and 30% in Ni. Against less certain measurements it was about 110% in Ag, 50% in Au and 90% in Mo. In Zn the search gave too few boundaries to compare. Earlier studies by this method missed too, as real boundaries in bulk metals resisted more than the calculated ones. These energies haven't been compared with measurements.", "geometry": {"chosen": "At random, from the boundaries with unlike planes on the two sides that fit a small periodic cell, are turned by over 15° and lie over 10° from a symmetric one, leaving out those near Σ3 to Σ11. It stands for a general boundary, but isn't a draw from a real film's.", "lower grain": {"plane": "(1 -5 5)", "along_x": "[0 -1 -1]"}, "upper grain": {"plane": "(-7 -1 1)", "along_x": "[0 -1 -1]"}, "disorientation_deg": 61.9, "that_smallest_equivalent_rotation's_axis_from_the_boundary's_normal_deg": 37, "sigma": 17, "largest_strain_of_either_grain_in_the_plane_percent": 0.0, "r²SCAN_lattice_constants_A": [3.169, 3.169, 3.169]}, "doubts": ["Some of these results are doubtful; see the notes after them."], "energy_J_m2": {"r²SCAN": 2.61, "PBEsol": 2.5, "RPBE": 2.33}, "resistance": {"r²SCAN": {"specific_resistance_fOhm_m2": 1.62, "conductance_per_fOhm_m2": 0.3569, "perfect_crystal's_ballistic_conductance_per_fOhm_m2": {"lower grain": 0.817, "upper grain": 0.879}, "percent_of_channels_reflected": {"lower grain": 56.3, "upper grain": 59.4}, "percent_that_must_reflect_for_want_of_a_channel_at_the_same_wavevector_of_this_cell": {"lower grain": 5.0, "upper grain": 11.0}, "change_in_the_resistance_on_every_other_k_point_percent": -0.3}, "PBEsol": {"specific_resistance_fOhm_m2": 1.46, "conductance_per_fOhm_m2": 0.3937, "perfect_crystal's_ballistic_conductance_per_fOhm_m2": {"lower grain": 0.893, "upper grain": 0.953}, "percent_of_channels_reflected": {"lower grain": 55.9, "upper grain": 58.7}, "percent_that_must_reflect_for_want_of_a_channel_at_the_same_wavevector_of_this_cell": {"lower grain": 4.0, "upper grain": 10.0}, "change_in_the_resistance_on_every_other_k_point_percent": 1.8}, "LAK": {"specific_resistance_fOhm_m2": 2.06, "conductance_per_fOhm_m2": 0.2923, "perfect_crystal's_ballistic_conductance_per_fOhm_m2": {"lower grain": 0.705, "upper grain": 0.772}, "percent_of_channels_reflected": {"lower grain": 58.5, "upper grain": 62.1}, "percent_that_must_reflect_for_want_of_a_channel_at_the_same_wavevector_of_this_cell": {"lower grain": 4.0, "upper grain": 12.0}, "change_in_the_resistance_on_every_other_k_point_percent": -2.8}, "PBEsol+SOC": {"specific_resistance_fOhm_m2": 1.83, "conductance_per_fOhm_m2": 0.3222, "perfect_crystal's_ballistic_conductance_per_fOhm_m2": {"lower grain": 0.76, "upper grain": 0.816}, "percent_of_channels_reflected": {"lower grain": 57.6, "upper grain": 60.5}, "percent_that_must_reflect_for_want_of_a_channel_at_the_same_wavevector_of_this_cell": {"lower grain": 8.0, "upper grain": 14.0}, "change_in_the_resistance_on_every_other_k_point_percent": -1.4}}, "its_range_across_methods_as_percent_of_their_mean": 34.9, "resistivity_that_one_such_boundary_across_a_line_every_10_nm_would_add_uOhm_cm": {"r²SCAN": 16.2, "PBEsol": 14.6, "LAK": 20.6, "PBEsol+SOC": 18.3}, "resistance_over_that_of_a_wall_that_scatters_every_electron_at_random": {"r²SCAN": 1.4, "PBEsol": 1.3, "LAK": 1.5, "PBEsol+SOC": 1.4}, "copper_by_the_same_methods": {"of": "the same boundary", "specific_resistance_fOhm_m2": {"r²SCAN": 0.145, "PBEsol": 0.145, "LAK": 0.148}, "this_one's_over_that": {"r²SCAN": 11, "PBEsol": 10, "LAK": 14}}, "another_form_of_this_boundary": {"about": "In r²SCAN, the highest form on which one of the searches ended, as the relaxation's mesh ranked them.", "energy_J_m2": 2.65, "specific_resistance_fOhm_m2": 1.62}, "the_boundary": {"about": "In r²SCAN, against the perfect crystal with as many atoms. An atom is disturbed if its dozen or so nearest neighbours lie, as a root mean square, over 0.27 Å from their places on either side.", "repeat's_area_A2": 143.4, "excess_volume_A3_per_A2": 0.29, "disturbed_atoms_per_nm2": 29.3, "thickness_of_their_layer_A": 5.3, "change_in_pairs_within_3.83_A_per_nm2": {"W–W": -11.2}, "shortest_distances_A": {"W–W": {"here": 2.44, "in_the_bulk": 2.74}}, "roomiest_hole's_distance_to_its_atoms_A": {"here": 2.22, "in_the_bulk": 1.77}}, "structure": {"repeat_in_the_plane_A": [[8.9633, 0.0, 0.0], [2.2408, 16.0026, 0.0]], "lower_crystal": {"fills_the_heights_below_A": -0.111, "vectors_A": [[-4.4816, 0.0, 0.0], [-2.2408, -16.0026, 0.0], [2.2408, 1.5689, 0.2219]], "atoms_A": [["W", 7.843, 8.001, 0.0]]}, "atoms_between_A": [["W", 7.843, 8.001, 0.0], ["W", 3.361, 8.001, 0.0], ["W", 10.084, 9.567, 0.238], ["W", 5.602, 9.567, 0.238], ["W", 3.361, 11.134, 0.469], ["W", 7.843, 11.134, 0.469], ["W", 5.602, 12.698, 0.699], ["W", 10.084, 12.698, 0.699], ["W", 7.844, 14.267, 0.906], ["W", 3.362, 14.267, 0.906], ["W", 10.084, 15.84, 1.105], ["W", 5.603, 15.84, 1.105], ["W", 5.602, 1.423, 1.307], ["W", 1.121, 1.423, 1.307], ["W", 7.843, 2.998, 1.521], ["W", 3.362, 2.998, 1.521], ["W", 1.121, 4.569, 1.757], ["W", 5.603, 4.569, 1.757], ["W", 3.362, 6.122, 1.989], ["W", 7.844, 6.122, 1.989], ["W", 5.603, 7.684, 2.233], ["W", 1.122, 7.684, 2.233], ["W", 7.844, 9.253, 2.456], ["W", 3.363, 9.253, 2.456], ["W", 5.603, 10.821, 2.696], ["W", 10.085, 10.821, 2.696], ["W", 3.362, 12.387, 2.926], ["W", 7.844, 12.387, 2.926], ["W", 5.604, 13.946, 3.127], ["W", 10.085, 13.946, 3.127], ["W", 7.844, 15.518, 3.311], ["W", 3.363, 15.518, 3.311], ["W", 3.362, 1.106, 3.498], ["W", 7.844, 1.106, 3.498], ["W", 5.604, 2.693, 3.718], ["W", 1.122, 2.693, 3.718], ["W", 7.845, 4.267, 3.982], ["W", 3.363, 4.267, 3.982], ["W", 1.122, 5.812, 4.259], ["W", 5.604, 5.812, 4.259], ["W", 3.363, 7.336, 4.428], ["W", 7.845, 7.336, 4.428], ["W", 5.603, 8.916, 4.662], ["W", 10.085, 8.916, 4.662], ["W", 7.845, 10.524, 4.898], ["W", 3.363, 10.524, 4.898], ["W", 10.086, 12.085, 5.179], ["W", 5.604, 12.085, 5.179], ["W", 7.845, 13.65, 5.392], ["W", 3.364, 13.65, 5.392], ["W", 5.604, 15.22, 5.516], ["W", 10.086, 15.22, 5.516], ["W", 5.604, 0.801, 5.643], ["W", 1.123, 0.801, 5.643], ["W", 7.845, 2.407, 5.873], ["W", 3.364, 2.407, 5.873], ["W", 5.604, 3.974, 6.202], ["W", 1.122, 3.974, 6.202], ["W", 3.364, 5.491, 6.586], ["W", 7.846, 5.491, 6.586], ["W", 7.846, 8.495, 6.682], ["W", 3.364, 8.495, 6.682], ["W", 1.122, 6.99, 6.895], ["W", 5.604, 6.99, 6.895], ["W", 10.085, 10.097, 7.095], ["W", 5.604, 10.097, 7.095], ["W", 3.363, 11.759, 7.427], ["W", 7.844, 11.759, 7.427], ["W", 10.087, 13.433, 7.679], ["W", 5.605, 13.433, 7.679], ["W", 3.363, 15.069, 7.76], ["W", 7.845, 15.069, 7.76], ["W", 7.846, 0.609, 7.786], ["W", 3.364, 0.609, 7.786], ["W", 5.605, 2.038, 7.958], ["W", 1.123, 2.038, 7.958], ["W", 3.363, 3.491, 8.421], ["W", 7.845, 3.491, 8.421], ["W", 5.605, 5.0, 8.894], ["W", 1.123, 5.0, 8.894], ["W", 7.843, 9.33, 8.972], ["W", 3.361, 9.33, 8.973], ["W", 10.085, 11.34, 9.377], ["W", 5.603, 11.34, 9.377], ["W", 3.363, 6.61, 9.534], ["W", 7.845, 6.609, 9.534], ["W", 3.363, 13.394, 9.737], ["W", 7.845, 13.394, 9.737], ["W", 10.086, 15.521, 10.072], ["W", 5.605, 15.521, 10.072], ["W", 5.602, 8.79, 10.302], ["W", 10.084, 8.79, 10.302], ["W", 5.604, 2.039, 10.486], ["W", 1.122, 2.039, 10.486], ["W", 7.844, 11.028, 10.875], ["W", 3.362, 11.028, 10.876], ["W", 7.845, 4.219, 10.916], ["W", 3.364, 4.219, 10.916], ["W", 10.086, 13.197, 11.26], ["W", 5.604, 13.197, 11.26], ["W", 1.123, 6.339, 11.3], ["W", 5.604, 6.339, 11.3], ["W", 7.845, 15.415, 11.578], ["W", 3.364, 15.415, 11.578], ["W", 7.845, 8.482, 11.858], ["W", 3.363, 8.482, 11.858], ["W", 7.845, 1.618, 11.955], ["W", 3.363, 1.618, 11.955], ["W", 10.085, 10.682, 12.371], ["W", 5.604, 10.682, 12.371], ["W", 5.604, 3.841, 12.411], ["W", 1.123, 3.841, 12.411], ["W", 3.363, 12.907, 12.816], ["W", 7.845, 12.907, 12.816], ["W", 3.364, 6.016, 12.87], ["W", 7.845, 6.016, 12.87], ["W", 10.086, 15.112, 13.187], ["W", 5.605, 15.112, 13.187], ["W", 5.605, 8.186, 13.382], ["W", 10.086, 8.186, 13.382], ["W", 5.605, 1.294, 13.565], ["W", 1.123, 1.294, 13.565], ["W", 3.363, 10.377, 13.898], ["W", 7.845, 10.377, 13.898], ["W", 3.364, 3.489, 13.978], ["W", 7.846, 3.489, 13.978], ["W", 5.604, 12.591, 14.342], ["W", 10.086, 12.591, 14.342], ["W", 5.605, 5.691, 14.433], ["W", 1.123, 5.691, 14.433], ["W", 3.364, 14.794, 14.726], ["W", 7.846, 14.794, 14.726], ["W", 7.845, 7.882, 14.94], ["W", 3.364, 7.882, 14.94], ["W", 3.364, 0.99, 15.11], ["W", 7.846, 0.99, 15.11], ["W", 5.604, 10.077, 15.434], ["W", 10.086, 10.077, 15.434], ["W", 5.605, 3.184, 15.521], ["W", 1.123, 3.184, 15.521]], "upper_crystal": {"fills_the_heights_above_A": 15.708, "vectors_A": [[-4.4816, 0.0, 0.0], [2.2408, -16.0026, 0.0], [0.0, -6.9031, 0.2219]], "atoms_A": [["W", 7.845, 12.282, 15.819]]}}, "notes_on_the_results": {"doubts": ["Fewer than two of the independent searches ended on a form that r²SCAN puts within 0.03 J/m² of this one, so a lower one may well exist."]}, "run_times": ["r²SCAN relaxation of the bulk, in our DFT code (1 atoms): 6 s on 16 vCPUs (AMD EPYC).", "search for the boundary's low forms, on the learned potentials NEP89, PET-MAD-XS and PET-MAD, 3 runs: 2,324 to 2,354 s each on 32 vCPUs (AMD EPYC).", "r²SCAN relaxation of a form of the boundary, in our DFT code, 5 runs (272 to 300 atoms): 17 to 25 s each on one H200.", "r²SCAN single points of the grains' perfect crystals, in our DFT code, 2 runs (1 atoms): 6 to 15 s each on one H200.", "r²SCAN single point of the bicrystal, in our DFT code, 2 runs (276 to 278 atoms): 123 to 127 s each on one H200.", "PBEsol relaxation of the bulk, in our DFT code (1 atoms): 9 s on one H200.", "PBEsol single point of the bicrystal, in our DFT code (278 atoms): 76 s on one H200.", "PBEsol single points of the grains' perfect crystals, in our DFT code (1 atoms): 10 s on one H200.", "RPBE relaxation of the bulk, in our DFT code (1 atoms): 7 s on one H200.", "RPBE single point of the bicrystal, in our DFT code (278 atoms): 77 s on one H200.", "RPBE single points of the grains' perfect crystals, in our DFT code (1 atoms): 11 s on one H200.", "r²SCAN transmission in our DFT code, 2 runs (410 to 412 atoms): 287 to 294 s each on one H200.", "PBEsol transmission in our DFT code (412 atoms): 265 s on one H200.", "LAK transmission in our DFT code (412 atoms): 430 s on one H200.", "PBEsol+SOC transmission in our DFT code (412 atoms): 2,814 s on one H200."]}